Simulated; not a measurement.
{"formula": "CuInS2", "space_group": "I-42d", "property": "point defect", "of": {"defect": "In on Cu's site"}, "method": {"name": "DD-RSH-CAM supercell at one k-point, with the atoms held where r²SCAN left them after a search in PBEsol, and corrected for its size", "program": "VASP 6.6.1, with our DFT code for the band gap and the permittivities, and pydefect 0.10.1 for the correction", "known_error": "This sort of defect wasn't checked systematically, but donors' levels deeper than 0.1 eV were 0.4 eV from measured ones on average, and anion vacancies' 0.2 eV."}, "notes": ["Those differ slightly, which adds to the error of any difference between the runs, and can by itself fail a check.", "Only the nearest neighbours are listed, so longer bonds may be left out.", "A shallow level's depth isn't the hybrid's own, since the model takes its mass and permittivity from the study in r²SCAN.", "The remaining notes are on the crystal's structure and ground state.", "r²SCAN puts Cu's and Ag's filled d levels too high, so such a compound's gap is typically 0.6 to 1.1 eV too narrow, and can close."], "caution": "Some of these results are doubtful; see the notes after them.", "values": {"host_band_gap_eV": 1.63, "stable_charges": [2, 1, 0], "further_charges_may_be_stable": true, "transition_levels": [{"charges": "+2/+1", "above_valence_band_eV": 1.58, "below_conduction_band_eV": 0.05, "kind": "shallow donor"}, {"charges": "+1/0", "above_valence_band_eV": 1.62, "below_conduction_band_eV": 0.01, "kind": "shallow donor"}]}, "structure": {"cell": {"a": 5.522, "c": 11.131}, "sites": [["Cu", "4a", 0, 0, 0], ["In", "4b", 0, 0, 0.5], ["S", "8d", 0.2217, 0.25, 0.125]], "relaxed_in": "r²SCAN", "starting_structure": "a measured one from the Crystallography Open Database"}, "ground_state": {"method": "r²SCAN", "program": "our DFT code", "energy_above_hull_meV_per_atom": 0, "magnetic_order": "none"}, "notes_on_the_results": {"notes": ["Charges from +2 to 0 were calculated, in a supercell of 48 atoms whose images lie 10.4 Å apart. There, at one mean-value k-point, away from Γ, VASP relaxed seven defect structures with PBEsol, and then, with r²SCAN, the best at each charge that the defect held. A relaxation stops, often at its first step in the second functional, once it is predicted to gain under 4 meV more in the first or 8 meV in the second, and that gain is counted. One that runs out of steps may have up to 50 meV left. The size correction (after Kumagai and Oba) uses a static permittivity of 11.0 to 11.5 by axis, from our DFT code's perturbation theory with r²SCAN. That functional gives this crystal a direct gap of only 0.36 eV, so the permittivity is a rough one, from a coarse k-mesh that avoids the points of high symmetry.", "VASP then ran DD-RSH-CAM on three of the defect's structures and on the perfect cell, with the atoms held. Those are the states that were stable in r²SCAN or might become so, and the hybrid hasn't tested any other charge. The valence-band top is the perfect cell's highest level, moved by r²SCAN's step from its k-point to the true top, and the gap of 1.6 eV is DD-RSH-CAM's by our DFT code. DD-RSH-CAM's share of exact exchange falls from 100% at short range to 11% at long range, which is the inverse of the crystal's electronic permittivity, and is half way between at 0.4 Å. In our tests DD-RSH-CAM gives Cu₂O its measured gap, but makes those of CuCl, CuBr and CuI 0.5 to 0.8 eV too wide.", "As the Fermi level rises through the gap, the defect's charge goes from +2 to +1, then 0. (+2/+1) is shallow: no deeper state of its electron was found, and a hydrogen-like model with a calculated band mass of 0.12 free-electron masses binds it by roughly 0.051 eV. (+1/0) is shallow: no deeper state of its electron was found, and a hydrogen-like model with a calculated band mass of 0.12 free-electron masses binds it by roughly 0.013 eV. No negative state was found to be stable in the gap.", "Counting from the valence-band top, the study from r²SCAN's energies, in HSE06's gap of 1.2 eV, has (+2/+1) shallow, about 0.051 eV from the conduction-band bottom by a hydrogen-like model; (+1/0) shallow, about 0.013 eV from the conduction-band bottom by a hydrogen-like model.", "At a charge of +2, it has 4 S at 2.49 Å, where Cu had 4 S at 2.31 Å.", "No run was made at a negative charge, since the search stops where PBEsol shows no level of the defect's own for more electrons, so such a state isn't ruled out."]}, "run_times": {"this_property": ["Our DFT code, r²SCAN DFPT permittivity and Born charges with their ground state (8 atoms, 245 k-points, further k-points of its own for the field's response): 40 s on 16 vCPUs (AMD EPYC).", "Our DFT code, RPA@r²SCAN dielectric matrix at one q-point with its ground state (8 atoms, 4 k-points, 708 empty bands, 150 eV screening cutoff): 10 s on 16 vCPUs (AMD EPYC).", "Our DFT code, DD-RSH-CAM single point (8 atoms, 5×5×5 k-mesh): 59 s on 16 vCPUs (AMD EPYC).", "Our DFT code, r²SCAN single point (8 atoms, 75 k-points): 6 s on 4 vCPUs (AMD EPYC).", "Our DFT code, HSE06 single point (8 atoms, 5×5×5 k-mesh): 32 s on 16 vCPUs (AMD EPYC).", "Our DFT code, r²SCAN single point with band energies (8 atoms, 147 k-points, bands at 4 k-points): 9 s on 4 vCPUs (AMD EPYC).", "Our DFT code, r²SCAN DFPT permittivity and Born charges with their ground state (8 atoms, 75 k-points): 8.7 min on 4 vCPUs (AMD EPYC).", "Our DFT code, r²SCAN DFPT Γ-point phonons with their ground state (8 atoms, 75 k-points): 4.8 min on 16 vCPUs (AMD EPYC).", "pydefect, finite-size charge corrections, 16 runs: 2 to 3 s each on 4 vCPUs, summing to 35 s.", "Its runs, timed or not, include those on the perfect crystal, and the semilocal search for the defect's structures."]}}